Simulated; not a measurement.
{"formula": "CsKC4N6", "space_group": "C2/c", "property": "electric field gradients and quadrupole couplings", "method": {"name": "r²SCAN", "program": "dft", "known_error": "In our tests on 74 crystals, 83 quadrupole couplings of various elements lay typically 10% from the measured ones, and within 25% four times in five, though small ones can be far off."}, "notes": ["The gradients are for atoms at rest. Vzz is the tensor's principal value of largest size. A coupling is the size of eQVzz/h, for the isotope's tabulated quadrupole moment Q (Stone, IAEA, INDC(NDS)-0833, 2021). A site's number counts its element's sites in the structure's order.", "The remaining notes are on the crystal's structure and ground state.", "The gap in r²SCAN is typically 20 to 30% too narrow, by our tests."], "caution": "Some of these results are doubtful; see the notes after them.", "structure": {"cell": {"a": 13.958, "b": 9.933, "c": 14.553, "beta": 117.99}, "sites": [["Cs", "8f", 0.1869, 0.0685, 0.4159], ["K", "8f", 0.0459, 0.2496, 0.6319], ["C", "8f", 0.0169, 0.4015, 0.1092], ["C", "8f", 0.1114, 0.0959, 0.1231], ["C", "8f", 0.1735, 0.3905, 0.2617], ["C", "8f", 0.2458, 0.3024, 0.8855], ["N", "8f", 0.0637, 0.0372, 0.1587], ["N", "8f", 0.0636, 0.3615, 0.4598], ["N", "8f", 0.1043, 0.4571, 0.181], ["N", "8f", 0.1534, 0.1611, 0.0736], ["N", "8f", 0.1569, 0.2642, 0.8577], ["N", "8f", 0.2419, 0.3401, 0.3366]], "relaxed_in": "r²SCAN", "starting_structure": "a calculated one from the Materials Cloud three-dimensional crystals database, as copied in the data set Massive Atomic Diversity"}, "values": {"sites": {"Cs": {"Vzz_1e21_V_per_m2": -6.92, "asymmetry": 0.52, "isotope": "133Cs", "quadrupole_coupling_size_MHz": 0.574, "highest_NQR_line_MHz": 0.119}, "K": {"Vzz_1e21_V_per_m2": -0.9, "asymmetry": 0.99, "isotope": "39K", "quadrupole_coupling_size_MHz": 1.31, "highest_NQR_line_MHz": 0.752}, "C1": {"Vzz_1e21_V_per_m2": -2.79, "asymmetry": 0.11}, "C2": {"Vzz_1e21_V_per_m2": -2.79, "asymmetry": 0.15}, "C3": {"Vzz_1e21_V_per_m2": -2.82, "asymmetry": 0.12}, "C4": {"Vzz_1e21_V_per_m2": -2.79, "asymmetry": 0.15}, "N1": {"Vzz_1e21_V_per_m2": -4.01, "asymmetry": 0.67, "Vzz_axis": "towards a neighbouring C", "isotope": "14N", "quadrupole_coupling_size_MHz": 1.98, "highest_NQR_line_MHz": 1.82}, "N2": {"Vzz_1e21_V_per_m2": -4.06, "asymmetry": 0.67, "Vzz_axis": "towards a neighbouring C", "isotope": "14N", "quadrupole_coupling_size_MHz": 2.01, "highest_NQR_line_MHz": 1.84}, "N3": {"Vzz_1e21_V_per_m2": 8.08, "asymmetry": 0.44, "Vzz_axis": "at 29° to its shortest bond (to C)", "isotope": "14N", "quadrupole_coupling_size_MHz": 3.99, "highest_NQR_line_MHz": 3.44}, "N4": {"Vzz_1e21_V_per_m2": 8.13, "asymmetry": 0.42, "Vzz_axis": "at 28° to its shortest bond (to C)", "isotope": "14N", "quadrupole_coupling_size_MHz": 4.02, "highest_NQR_line_MHz": 3.44}, "N5": {"Vzz_1e21_V_per_m2": -3.92, "asymmetry": 0.59, "Vzz_axis": "towards a neighbouring C", "isotope": "14N", "quadrupole_coupling_size_MHz": 1.94, "highest_NQR_line_MHz": 1.74}, "N6": {"Vzz_1e21_V_per_m2": -3.96, "asymmetry": 0.69, "Vzz_axis": "towards a neighbouring C", "isotope": "14N", "quadrupole_coupling_size_MHz": 1.96, "highest_NQR_line_MHz": 1.81}}}, "ground_state": {"method": "r²SCAN", "program": "dft", "energy_above_hull_meV_per_atom": 124, "magnetic_order": "none"}, "notes_on_the_results": {"notes": ["By Löwdin's projections, N2's p orbital along the axis of Vzz holds 1.42 electrons, and the two across it 1.23 each on average; N3's p orbital along the axis of Vzz holds 1.12 electrons, and the two across it 1.50 each on average; N4's p orbital along the axis of Vzz holds 1.12 electrons, and the two across it 1.49 each on average. These counts move charge from anions to cations, so they compare only between sites with like neighbours, and to about 0.03 electron. In our tests such counts followed large changes of a gradient, but not always those of about 10%.", "Where the asymmetry is near 1, Vzz's sign and axis say little."]}, "run_times": {"this_property": ["r²SCAN single point with electric field gradients (48 atoms, 50 k-points): 21 s on 16 vCPUs (AMD EPYC).", "r²SCAN single point (48 atoms, 50 k-points): 31 s on 16 vCPUs (AMD EPYC).", "Together these used 14 vCPU-minutes."]}}